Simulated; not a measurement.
{"formula": "Mn3TeO8", "space_group": "Cmc2_1", "property": "orbital make-up of the electronic states", "method": {"name": "r²SCAN+U (U = 1.7 eV on Mn), with Löwdin's projections of the states", "program": "our DFT code", "known_error": "In our tests on eleven compounds of Cr to Ni, VASP's U, which acts on other orbitals than our DFT code's, gave the d states 1 to 9 points more of the valence edge, in one made the lowest empty state another band's, and moved the d states' centre up by up to 0.4 eV and the anion's p down by up to 0.6 in the five where those were compared, while another choice of orbitals often changes a share by 10 to 60% of itself."}, "notes": ["Our DFT code projects the states on free atoms' orbitals, made orthogonal by Löwdin's method, and our own script averages over energy, so counts and shares are approximate.", "A shell's centre is the mean energy of the middle 80% of its filled states, over all its element's atoms, and its marks are the means around their 10% and 90% points. Its count includes its share of the bonds, so a formally empty shell has one too.", "What a shell has below the lowest energy that is counted, as in the 2s bands of N, O and F, is left out, so its count can be short.", "Energies are from the valence-band top, and states are counted down to −12 eV, or −17 for Te 5s. A shell may have gaps between its marks, so its centre is a mean and needn't be a level. Weight in a distant band can pull a mark far out, and the centre too.", "The U lowers the filled states of the shell that it acts on and raises the empty ones, so these figures depend on its size.", "The shares of the highest filled and the lowest empty state are means over any states that are degenerate with them. Those within 0.3 eV can differ, since a flatter band nearby can outweigh that state.", "The rest of the states lies in shells that aren't named, such as most elements' outer s, or in no orbital, as between the atoms. Most metals' empty p shells aren't projected on, so their neighbours' counts and shares take in part of that weight.", "These states are calculated without spin–orbit coupling, which would split Te 5p.", "The remaining notes are on the crystal's structure and ground state.", "In our tests on oxides, the gap in r²SCAN with a U missed measured ones by 0.5 eV on average, and was about as often too wide as too narrow.", "r²SCAN+U can choose the wrong magnetic order, or give one to a crystal that really has none.", "With a U, an order of the d orbitals can distort a crystal far more than it really does."], "caution": "The crystal's structure or ground state is in some doubt; see the notes after the results.", "structure": {"cell": {"a": 5.747, "b": 10.486, "c": 9.171}, "sites": [["Mn", "4a", 0, 0.1738, 0], ["Mn", "8b", 0.2478, 0.4219, 0.0044], ["Te", "4a", 0, 0.3168, 0.7262], ["O", "4a", 0, 0.0084, 0.9158], ["O", "4a", 0, 0.1616, 0.6133], ["O", "4a", 0, 0.3336, 0.0969], ["O", "4a", 0, 0.4654, 0.8603], ["O", "8b", 0.2161, 0.2423, 0.8668], ["O", "8b", 0.2441, 0.3952, 0.6174]], "relaxed_in": "r²SCAN+U (U = 1.7 eV on Mn)", "starting_structure": "a calculated one from the Alexandria database"}, "values": {"filled_shells": {"Mn 3d": {"electrons_per_atom": 4.9, "centre_eV": -3.91, "lower_mark_eV": -6.2, "upper_mark_eV": -1.3}, "Te 5s": {"electrons_per_atom": 0.7, "centre_eV": -10.49, "lower_mark_eV": -10.7, "upper_mark_eV": -7.6}, "Te 5p": {"electrons_per_atom": 1.2, "centre_eV": -6.37, "lower_mark_eV": -7.3, "upper_mark_eV": -3.5}, "O 2p": {"electrons_per_atom": 5.0, "centre_eV": -3.49, "lower_mark_eV": -6.4, "upper_mark_eV": -1.4}}, "shares_within_0.3_eV_of_the_valence_band_top_percent": {"O 2p": 56, "Mn 3d": 39, "Te 5p": 1, "the rest": 4}, "shares_within_0.3_eV_of_the_conduction_band_bottom_percent": {"Mn 3d": 53, "O 2p": 36, "Te 5s": 3, "Te 5p": 1, "the rest": 8}, "shares_of_the_highest_filled_state_percent": {"O 2p": 57, "Mn 3d": 39, "Te 5p": 1, "the rest": 3}, "shares_of_the_lowest_empty_state_percent": {"Mn 3d": 51, "O 2p": 35, "Te 5s": 4, "Te 5p": 1, "the rest": 9}}, "ground_state": {"method": "r²SCAN+U", "program": "our DFT code", "energy_above_hull_meV_per_atom": 67, "magnetic_order": "antiferromagnetic"}, "notes_on_the_results": {"notes": ["The remaining notes are on the crystal's structure and ground state.", "The crystal's relaxation began in space group P6_3mc with 24 atoms in the primitive cell, and didn't keep that symmetry.", "Another structure of this formula, one from OQMD in space group P1, lies 38 meV per atom below the crystal.", "The electrons with a U may settle in several states, and this is the lowest that a search found in this cell."]}, "run_times": {"this_property": ["Our DFT code, r²SCAN+U single point with density of states (48 atoms, 45 k-points, 360-point k-mesh for the density of states, spin-polarised): 30 min on 16 vCPUs (Intel Xeon)."]}}